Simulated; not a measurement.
{"material": "amorphous AlGaO₃ on monolayer MoTe₂", "family": "amorphous insulators on monolayer channels", "design": {"channel": "MoTe2", "host": "Al", "guest": "Ga", "share": 0.5, "nitrogen": 0}, "what": "one periodic stack of amorphous AlGaO₃ and monolayer MoTe₂, with two interfaces", "formula": "Al34Ga34Mo12H8O106Te24", "method": "A stack is periodic, with one perfect trigonal prismatic sheet of 12 formula units between the two faces of a film of the insulator. The film was melted and quenched alone by the learned potential PET-MAD, with every mass set to 25 u, and four hydrogens on each face, which extra anions balance (two H₂O in an oxide). Restraints kept it within 21 Å, the anions apart, and each hydrogen on an anion near its face. That potential, with D3's dispersion, laid the sheet on the film and set the stack's height. Then r²SCAN+rVV10 relaxed its atoms for up to about eight steps at Γ, and r²SCAN at one other k-point lined up the sheet and the film's middle by the potentials at their atoms. The insulator's edges are medians over 6 cells of the glass alone, which PET-MAD quenched and r²SCAN relaxed. They are from PBE0 with 1/ε∞ of exact exchange, in one snapshot of PET-MAD's zero-point and 300 K vibrations. The sheet is cut from the 2H crystal, as r²SCAN+rVV10 relaxes that. Its edges are the free sheet's in HSE06, each moved as spin–orbit coupling moves r²SCAN's. The code is our DFT code, but for the crystal, the spin–orbit shifts and the glass's ε∞, which are VASP's.", "check_against_measurements": {"summary": "This method failed its check, against 20 barriers for holes by photoemission on MoS₂ and WS₂ of one or more layers. A change of insulator was 1.31 eV off (root mean square), where 0.5 was allowed and predicting no change gives 1.28. The values were 1.0 eV off, and the worst, one each of TiO₂ and ZnO, 2.5 eV. Three changes of channel on silica were 0.95 eV off, against 0.57. Six conduction edges by internal photoemission were from 0.4 eV too low to 1.4 eV too high. These figures are from before hydrogen was tethered to the anions in the melt. The channel's gap, which the barrier for electrons subtracts, is unchecked, as are the density, the permittivity and the bonds.", "properties": {}}, "caveats": ["The barriers rest on the dipoles of the film's faces, which the potential and the assumed amount of hydrogen set, and the standard errors leave that out. The potential feels no long-range field, and nothing keeps a film unpolarised. So a stack's barriers are for the film's middle, between faces whose own can differ by 2 eV. An insulator that is grown on a sheet may meet it quite differently, and its screening of the sheet's gap isn't included.", "A stack has a gap if r²SCAN gives it over 0.3 eV at its one k-point. The others are averaged in, and the mean is unsound if they are the majority.", "By our own rule, a cell is partly crystallised if its cations' strongest Bragg peak is over half a perfect crystal's. Glassy ones have 0.15 to 0.4 of it, and some lie between.", "The hybrid's gaps of these glasses can miss those of real films by about 2 eV either way. Silica's is 9.9 eV against a measured 8.9 (Afanas'ev and Stesmans, 2000).", "The quick quench leaves defects in some films, such as molecules of water, or silicon with under four anions."], "this_stack": {"electron_barrier_ev": 0.047, "hole_barrier_ev": 4.407, "r2scan_gap_at_one_k_point_ev": 1.025}, "mean_of_all_stacks": {"electron_barrier_ev": 0.5, "hole_barrier_ev": 3.954, "percent_with_a_gap": 100.0}, "partly_crystallised": false, "strongest_bragg_peak_of_the_cations": 0.196, "closest_pair_across_without_hydrogen": {"atoms": "Te–O", "angstrom": 3.18}, "hydrogens_on_no_anion": 0, "oxygens_with_two_or_more_hydrogens": 1, "quench_ps": 14.7, "structure_from_learned_potential": {"lattice_angstrom": [[12.271, 0.0, 0.0], [-6.135, 10.627, 0.0], [0.0, 0.0, 26.94]], "sites_fractional": [["Mo", 0.1604, 0.6623, 0.0542], ["Te", 0.8278, 0.3277, 0.9866], ["Te", 0.8258, 0.3269, 0.1205], ["Mo", 0.327, 0.9947, 0.054], ["Te", 0.9935, 0.6607, 0.9871], ["Te", 0.9929, 0.6616, 0.1207], ["Mo", 0.1605, 0.1619, 0.0545], ["Te", 0.8267, 0.8269, 0.9865], ["Te", 0.8272, 0.8286, 0.12], ["Mo", 0.3282, 0.4958, 0.0544], ["Te", 0.9941, 0.1626, 0.987], ["Te", 0.9926, 0.1603, 0.1205], ["Mo", 0.49, 0.8245, 0.0532], ["Te", 0.1611, 0.4953, 0.9876], ["Te", 0.1605, 0.4951, 0.1207], ["Mo", 0.4952, 0.3292, 0.0543], ["Te", 0.1605, 0.9955, 0.9872], ["Te", 0.1602, 0.9947, 0.1209], ["Mo", 0.6598, 0.6614, 0.0535], ["Te", 0.3283, 0.3293, 0.9879], ["Te", 0.3285, 0.3291, 0.121], ["Mo", 0.8278, 0.9941, 0.0528], ["Te", 0.4929, 0.6602, 0.9864], ["Te", 0.4942, 0.6622, 0.1206], ["Mo", 0.6606, 0.1617, 0.053], ["Te", 0.3257, 0.8276, 0.9866], ["Te", 0.3266, 0.8282, 0.121], ["Mo", 0.8269, 0.4942, 0.0538], ["Te", 0.4937, 0.1616, 0.9871], ["Te", 0.4949, 0.1616, 0.1205], ["Mo", 0.9938, 0.8282, 0.0537], ["Te", 0.661, 0.4946, 0.987], ["Te", 0.6613, 0.496, 0.1208], ["Mo", 0.9933, 0.3279, 0.0541], ["Te", 0.6572, 0.9906, 0.9874], ["Te", 0.659, 0.9919, 0.1175], ["O", 0.0284, 0.8456, 0.4416], ["O", 0.7041, 0.5057, 0.3721], ["O", 0.0893, 0.0984, 0.361], ["O", 0.8778, 0.6269, 0.654], ["Ga", 0.7722, 0.0682, 0.6216], ["Al", 0.1705, 0.9829, 0.459], ["O", 0.0232, 0.5158, 0.6023], ["Ga", 0.1176, 0.6322, 0.4327], ["O", 0.7677, 0.9397, 0.5855], ["O", 0.1442, 0.7418, 0.6794], ["Al", 0.5762, 0.3256, 0.7287], ["Al", 0.8516, 0.516, 0.7716], ["O", 0.1202, 0.7329, 0.5711], ["Ga", 0.659, 0.6905, 0.2511], ["Ga", 0.241, 0.9041, 0.5672], ["O", 0.7808, 0.5217, 0.8265], ["O", 0.853, 0.3638, 0.3582], ["O", 0.0135, 0.2514, 0.3698], ["Ga", 0.1254, 0.6611, 0.7389], ["Ga", 0.506, 0.6835, 0.8134], ["O", 0.5499, 0.1875, 0.6883], ["O", 0.7404, 0.9862, 0.6825], ["O", 0.6187, 0.644, 0.3215], ["O", 0.4299, 0.7321, 0.4578], ["Al", 0.1703, 0.1309, 0.53], ["O", 0.713, 0.1224, 0.5189], ["O", 0.7492, 0.1112, 0.891], ["Ga", 0.7447, 0.6669, 0.3635], ["Ga", 0.8819, 0.7601, 0.4806], ["O", 0.4785, 0.5112, 0.417], ["O", 0.9006, 0.7781, 0.3381], ["O", 0.5336, 0.1725, 0.4815], ["O", 0.5334, 0.5526, 0.2229], ["Al", 0.9284, 0.8751, 0.2802], ["Al", 0.0771, 0.2174, 0.6078], ["Ga", 0.5228, 0.4146, 0.3746], ["O", 0.458, 0.9443, 0.3792], ["Ga", 0.7288, 0.9878, 0.278], ["Ga", 0.2491, 0.4906, 0.6883], ["O", 0.4886, 0.7744, 0.6587], ["O", 0.1218, 0.0959, 0.4649], ["Al", 0.9264, 0.0959, 0.3458], ["Ga", 0.7151, 0.2512, 0.4789], ["O", 0.7054, 0.5355, 0.5779], ["Al", 0.7403, 0.4891, 0.6341], ["O", 0.5377, 0.7746, 0.7518], ["Al", 0.8556, 0.128, 0.8457], ["O", 0.9437, 0.8833, 0.821], ["O", 0.3998, 0.4943, 0.7042], ["O", 0.5777, 0.4117, 0.5119], ["O", 0.487, 0.3434, 0.3139], ["Al", 0.4537, 0.1521, 0.4243], ["O", 0.2502, 0.74, 0.3929], ["O", 0.0339, 0.0691, 0.573], ["O", 0.7998, 0.8527, 0.7332], ["Ga", 0.7433, 0.8761, 0.4182], ["O", 0.8752, 0.983, 0.2957], ["O", 0.9805, 0.2062, 0.474], ["O", 0.2244, 0.2031, 0.865], ["O", 0.4245, 0.281, 0.4181], ["O", 0.6229, 0.1937, 0.2924], ["Al", 0.9039, 0.9222, 0.5827], ["Ga", 0.5307, 0.5285, 0.6607], ["O", 0.1074, 0.5088, 0.3236], ["Ga", 0.8881, 0.356, 0.5916], ["O", 0.535, 0.8567, 0.5518], ["O", 0.4914, 0.7761, 0.8615], ["Ga", 0.9877, 0.3487, 0.7559], ["O", 0.2476, 0.0324, 0.7049], ["Ga", 0.1737, 0.0364, 0.3237], ["O", 0.7104, 0.9261, 0.4772], ["O", 0.8087, 0.6279, 0.7439], ["O", 0.3043, 0.0137, 0.424], ["O", 0.0859, 0.9643, 0.268], ["Ga", 0.0297, 0.6662, 0.6277], ["Al", 0.4966, 0.2071, 0.3181], ["O", 0.3925, 0.52, 0.8088], ["O", 0.7468, 0.1743, 0.4254], ["O", 0.8839, 0.2691, 0.8116], ["O", 0.8435, 0.8392, 0.5278], ["O", 0.1497, 0.8825, 0.3538], ["O", 0.7653, 0.7395, 0.4262], ["O", 0.1754, 0.9411, 0.6245], ["Ga", 0.3546, 0.3482, 0.4611], ["Al", 0.7951, 0.8495, 0.7989], ["O", 0.9792, 0.6269, 0.3976], ["O", 0.8075, 0.3685, 0.5356], ["Al", 0.4017, 0.4275, 0.7641], ["Ga", 0.2871, 0.4479, 0.5679], ["O", 0.1859, 0.9853, 0.5249], ["O", 0.5137, 0.1811, 0.5766], ["O", 0.7565, 0.3505, 0.6314], ["O", 0.0135, 0.8601, 0.7163], ["Ga", 0.101, 0.3748, 0.4743], ["O", 0.3928, 0.6842, 0.3439], ["O", 0.9911, 0.1328, 0.866], ["Ga", 0.8475, 0.047, 0.7369], ["Ga", 0.7102, 0.1928, 0.3576], ["Al", 0.7551, 0.4788, 0.5162], ["Ga", 0.4867, 0.6175, 0.4657], ["Ga", 0.6477, 0.8104, 0.6947], ["Ga", 0.411, 0.7786, 0.718], ["Ga", 0.0556, 0.0637, 0.8251], ["O", 0.4589, 0.5031, 0.5987], ["O", 0.8617, 0.2104, 0.7206], ["O", 0.3378, 0.2273, 0.5115], ["O", 0.196, 0.6806, 0.4925], ["O", 0.9256, 0.8747, 0.6405], ["O", 0.2824, 0.2637, 0.7513], ["Al", 0.6917, 0.5712, 0.7941], ["Al", 0.0117, 0.7814, 0.3813], ["O", 0.193, 0.2752, 0.5602], ["Ga", 0.8245, 0.4709, 0.3966], ["Ga", 0.551, 0.0366, 0.5454], ["O", 0.5522, 0.4407, 0.766], ["O", 0.315, 0.6765, 0.5692], ["O", 0.0164, 0.1098, 0.7599], ["Al", 0.2924, 0.1234, 0.7588], ["O", 0.6735, 0.6843, 0.669], ["O", 0.7306, 0.3593, 0.7493], ["Ga", 0.0561, 0.8561, 0.7808], ["O", 0.8212, 0.7684, 0.2383], ["Al", 0.8523, 0.7501, 0.6927], ["O", 0.3817, 0.9229, 0.5242], ["O", 0.2844, 0.816, 0.2988], ["O", 0.8817, 0.0281, 0.4075], ["O", 0.2044, 0.3307, 0.4386], ["O", 0.6099, 0.817, 0.2709], ["Al", 0.0725, 0.172, 0.4205], ["O", 0.7891, 0.9931, 0.8034], ["O", 0.7041, 0.0765, 0.2304], ["Al", 0.2653, 0.9097, 0.671], ["Al", 0.4299, 0.807, 0.6051], ["O", 0.0911, 0.7318, 0.7903], ["O", 0.6701, 0.6974, 0.8144], ["Al", 0.1455, 0.6017, 0.5532], ["Al", 0.3117, 0.9274, 0.3617], ["Ga", 0.2353, 0.6614, 0.3287], ["Al", 0.6803, 0.8436, 0.5337], ["O", 0.3587, 0.8976, 0.6211], ["Al", 0.1357, 0.2214, 0.7229], ["Ga", 0.7458, 0.221, 0.7655], ["O", 0.6, 0.8223, 0.3823], ["O", 0.0587, 0.4608, 0.4275], ["Al", 0.5659, 0.5287, 0.549], ["O", 0.3713, 0.9054, 0.7216], ["Al", 0.4847, 0.2488, 0.5249], ["O", 0.6039, 0.677, 0.5185], ["O", 0.7755, 0.0968, 0.3312], ["O", 0.6003, 0.4239, 0.6716], ["Al", 0.4347, 0.7987, 0.3962], ["O", 0.3443, 0.073, 0.3238], ["Ga", 0.8114, 0.0993, 0.4659], ["Al", 0.6085, 0.2048, 0.6286], ["Al", 0.0864, 0.9775, 0.6668], ["O", 0.258, 0.6279, 0.7226], ["O", 0.568, 0.2082, 0.3771], ["Al", 0.365, 0.7715, 0.5101], ["O", 0.1325, 0.3632, 0.7307], ["Al", 0.546, 0.7356, 0.3272], ["O", 0.1944, 0.4093, 0.6298], ["O", 0.4533, 0.1869, 0.7677], ["O", 0.1774, 0.023, 0.8016], ["O", 0.101, 0.1447, 0.6649], ["O", 0.7456, 0.4038, 0.4542], ["Ga", 0.4895, 0.0672, 0.7394], ["O", 0.9236, 0.2228, 0.6081], ["O", 0.148, 0.4602, 0.5327], ["O", 0.3914, 0.4804, 0.5091], ["O", 0.6307, 0.078, 0.6123], ["O", 0.8789, 0.6224, 0.4995], ["Al", 0.012, 0.3921, 0.3649], ["O", 0.612, 0.0716, 0.7765], ["O", 0.9848, 0.499, 0.75], ["H", 0.5098, 0.4842, 0.2464], ["H", 0.6456, 0.0202, 0.206], ["H", 0.2209, 0.821, 0.2794], ["H", 0.6432, 0.1597, 0.2633], ["H", 0.5442, 0.8645, 0.8544], ["H", 0.6838, 0.129, 0.8826], ["H", 0.1753, 0.2272, 0.886], ["H", 0.2585, 0.1643, 0.8864]]}, "structure_after_r2scan": {"lattice_angstrom": [[12.271, 0.0, 0.0], [-6.135, 10.627, 0.0], [0.0, 0.0, 26.94]], "sites_fractional": [["Mo", 0.0968, 0.639, 0.0503], ["Te", 0.7658, 0.3029, 0.9834], ["Te", 0.7639, 0.3027, 0.1175], ["Mo", 0.2674, 0.9692, 0.0502], ["Te", 0.9314, 0.6365, 0.9824], ["Te", 0.9305, 0.6359, 0.1177], ["Mo", 0.0971, 0.1373, 0.051], ["Te", 0.764, 0.8027, 0.9826], ["Te", 0.7629, 0.8015, 0.1172], ["Mo", 0.2679, 0.4702, 0.0508], ["Te", 0.9316, 0.136, 0.984], ["Te", 0.9308, 0.1347, 0.1184], ["Mo", 0.4247, 0.7959, 0.0499], ["Te", 0.0978, 0.469, 0.9851], ["Te", 0.0981, 0.47, 0.1163], ["Mo", 0.4298, 0.2998, 0.0503], ["Te", 0.0975, 0.9694, 0.9846], ["Te", 0.0975, 0.9677, 0.1164], ["Mo", 0.5962, 0.6379, 0.0499], ["Te", 0.2641, 0.3025, 0.9845], ["Te", 0.2656, 0.3026, 0.1178], ["Mo", 0.7674, 0.969, 0.0502], ["Te", 0.4296, 0.6342, 0.9822], ["Te", 0.431, 0.6358, 0.118], ["Mo", 0.5971, 0.1384, 0.0499], ["Te", 0.2631, 0.8018, 0.9825], ["Te", 0.2634, 0.802, 0.1176], ["Mo", 0.768, 0.4701, 0.0498], ["Te", 0.4309, 0.1357, 0.9827], ["Te", 0.4315, 0.1357, 0.1176], ["Mo", 0.9279, 0.7992, 0.0502], ["Te", 0.598, 0.4693, 0.9841], ["Te", 0.5991, 0.4697, 0.1157], ["Mo", 0.9287, 0.2992, 0.051], ["Te", 0.595, 0.9657, 0.9849], ["Te", 0.5951, 0.9666, 0.1141], ["O", 0.0378, 0.8492, 0.443], ["O", 0.7149, 0.5109, 0.3729], ["O", 0.1014, 0.1038, 0.3628], ["O", 0.8886, 0.6314, 0.6546], ["Ga", 0.7834, 0.0714, 0.6228], ["Al", 0.18, 0.9866, 0.4603], ["O", 0.0336, 0.5196, 0.6027], ["Ga", 0.1286, 0.6365, 0.4335], ["O", 0.778, 0.9428, 0.5866], ["O", 0.1548, 0.7432, 0.6801], ["Al", 0.5876, 0.3286, 0.7299], ["Al", 0.8609, 0.5154, 0.7722], ["O", 0.1322, 0.7369, 0.5719], ["Ga", 0.6722, 0.7022, 0.2491], ["Ga", 0.2522, 0.9085, 0.5683], ["O", 0.7921, 0.5216, 0.8272], ["O", 0.8643, 0.3682, 0.359], ["O", 0.0245, 0.2558, 0.3713], ["Ga", 0.1379, 0.6651, 0.7403], ["Ga", 0.5206, 0.6904, 0.8153], ["O", 0.5576, 0.1918, 0.688], ["O", 0.7551, 0.9902, 0.6835], ["O", 0.6301, 0.6513, 0.3211], ["O", 0.4421, 0.7357, 0.4586], ["Al", 0.1806, 0.1351, 0.5311], ["O", 0.723, 0.1258, 0.5192], ["O", 0.7393, 0.0961, 0.8849], ["Ga", 0.7547, 0.6716, 0.3626], ["Ga", 0.8905, 0.763, 0.4813], ["O", 0.4895, 0.5132, 0.4185], ["O", 0.912, 0.7844, 0.3393], ["O", 0.5444, 0.1759, 0.4812], ["O", 0.5354, 0.5741, 0.2224], ["Al", 0.9426, 0.8814, 0.2805], ["Al", 0.0877, 0.2206, 0.609], ["Ga", 0.5341, 0.4171, 0.3755], ["O", 0.4689, 0.951, 0.383], ["Ga", 0.7473, 0.999, 0.2752], ["Ga", 0.2624, 0.4962, 0.6902], ["O", 0.5009, 0.7797, 0.6598], ["O", 0.1308, 0.0991, 0.4664], ["Al", 0.9382, 0.1011, 0.3463], ["Ga", 0.7257, 0.2547, 0.4788], ["O", 0.7141, 0.5366, 0.579], ["Al", 0.7513, 0.4929, 0.6352], ["O", 0.5508, 0.7782, 0.7525], ["Al", 0.8652, 0.1287, 0.8477], ["O", 0.9585, 0.8887, 0.8219], ["O", 0.4128, 0.4996, 0.7057], ["O", 0.5879, 0.415, 0.5123], ["O", 0.4993, 0.3469, 0.3148], ["Al", 0.4647, 0.1532, 0.4237], ["O", 0.262, 0.7442, 0.3939], ["O", 0.0443, 0.0725, 0.5741], ["O", 0.8119, 0.8541, 0.7347], ["Ga", 0.7546, 0.8797, 0.4186], ["O", 0.8907, 0.9907, 0.2959], ["O", 0.9908, 0.2106, 0.475], ["O", 0.2485, 0.2297, 0.8568], ["O", 0.4351, 0.2827, 0.4187], ["O", 0.6326, 0.1936, 0.2925], ["Al", 0.9145, 0.9252, 0.584], ["Ga", 0.5426, 0.5328, 0.6619], ["O", 0.1195, 0.5143, 0.3256], ["Ga", 0.8988, 0.3595, 0.5924], ["O", 0.546, 0.8598, 0.5526], ["O", 0.5063, 0.7869, 0.8611], ["Ga", 0.0001, 0.3524, 0.7579], ["O", 0.2591, 0.0355, 0.7061], ["Ga", 0.186, 0.0408, 0.326], ["O", 0.7214, 0.9291, 0.4779], ["O", 0.8201, 0.6294, 0.745], ["O", 0.3139, 0.0171, 0.4259], ["O", 0.101, 0.9697, 0.2701], ["Ga", 0.0407, 0.6704, 0.6284], ["Al", 0.5089, 0.2107, 0.3184], ["O", 0.4057, 0.5272, 0.8094], ["O", 0.7579, 0.1775, 0.4257], ["O", 0.8955, 0.2711, 0.813], ["O", 0.8537, 0.8425, 0.5291], ["O", 0.1604, 0.8865, 0.3562], ["O", 0.775, 0.7422, 0.4267], ["O", 0.1844, 0.9423, 0.6259], ["Ga", 0.3665, 0.3518, 0.4617], ["Al", 0.8092, 0.853, 0.8005], ["O", 0.9892, 0.6311, 0.3988], ["O", 0.818, 0.3717, 0.5364], ["Al", 0.4142, 0.4322, 0.7656], ["Ga", 0.2978, 0.4518, 0.5693], ["O", 0.1968, 0.9896, 0.5262], ["O", 0.5256, 0.1843, 0.5763], ["O", 0.7673, 0.3542, 0.6324], ["O", 0.0256, 0.8631, 0.718], ["Ga", 0.1117, 0.3786, 0.4754], ["O", 0.4068, 0.693, 0.344], ["O", 0.0043, 0.1385, 0.8665], ["Ga", 0.8615, 0.0509, 0.7383], ["Ga", 0.7227, 0.1966, 0.3576], ["Al", 0.7651, 0.4816, 0.5168], ["Ga", 0.4982, 0.6208, 0.4667], ["Ga", 0.6609, 0.8147, 0.6962], ["Ga", 0.4246, 0.7838, 0.7195], ["Ga", 0.0705, 0.0706, 0.827], ["O", 0.4695, 0.5059, 0.6001], ["O", 0.8765, 0.2149, 0.7219], ["O", 0.348, 0.2313, 0.5126], ["O", 0.2084, 0.6841, 0.4932], ["O", 0.9362, 0.8789, 0.6421], ["O", 0.2972, 0.2692, 0.7502], ["Al", 0.704, 0.5739, 0.7962], ["Al", 0.0212, 0.7855, 0.3825], ["O", 0.2037, 0.2792, 0.5617], ["Ga", 0.8347, 0.4752, 0.3969], ["Ga", 0.562, 0.0413, 0.5461], ["O", 0.564, 0.4434, 0.7677], ["O", 0.3265, 0.6807, 0.5703], ["O", 0.0306, 0.1137, 0.7604], ["Al", 0.3056, 0.1285, 0.7596], ["O", 0.6854, 0.6884, 0.6698], ["O", 0.7415, 0.359, 0.75], ["Ga", 0.0719, 0.8628, 0.7827], ["O", 0.8347, 0.7735, 0.2398], ["Al", 0.8641, 0.7538, 0.6944], ["O", 0.3933, 0.9267, 0.5251], ["O", 0.2978, 0.8233, 0.3016], ["O", 0.8923, 0.0328, 0.4081], ["O", 0.2156, 0.3345, 0.4402], ["O", 0.6262, 0.8288, 0.271], ["Al", 0.0832, 0.1764, 0.4215], ["O", 0.8032, 0.9962, 0.8042], ["O", 0.7299, 0.0901, 0.227], ["Al", 0.2753, 0.9117, 0.6721], ["Al", 0.4418, 0.8116, 0.6061], ["O", 0.1127, 0.7426, 0.7912], ["O", 0.6837, 0.7009, 0.8159], ["Al", 0.1572, 0.6056, 0.5541], ["Al", 0.3215, 0.9295, 0.3636], ["Ga", 0.248, 0.6665, 0.3294], ["Al", 0.6915, 0.8473, 0.5345], ["O", 0.3695, 0.9016, 0.622], ["Al", 0.1487, 0.2266, 0.7236], ["Ga", 0.7577, 0.221, 0.7672], ["O", 0.6123, 0.8288, 0.3825], ["O", 0.069, 0.4648, 0.4288], ["Al", 0.5749, 0.5311, 0.5497], ["O", 0.3811, 0.9078, 0.7222], ["Al", 0.4949, 0.2515, 0.5247], ["O", 0.6153, 0.6806, 0.5195], ["O", 0.7886, 0.1024, 0.3307], ["O", 0.6121, 0.4284, 0.6732], ["Al", 0.4485, 0.8047, 0.3972], ["O", 0.3567, 0.0776, 0.3269], ["Ga", 0.8223, 0.1022, 0.4662], ["Al", 0.6191, 0.2085, 0.629], ["Al", 0.0969, 0.9805, 0.6685], ["O", 0.2712, 0.6332, 0.7242], ["O", 0.5822, 0.2146, 0.3775], ["Al", 0.3773, 0.7754, 0.511], ["O", 0.146, 0.3687, 0.7327], ["Al", 0.56, 0.745, 0.3262], ["O", 0.2068, 0.4145, 0.6316], ["O", 0.4662, 0.1895, 0.7687], ["O", 0.1918, 0.0303, 0.803], ["O", 0.1125, 0.1489, 0.6657], ["O", 0.7571, 0.4081, 0.4547], ["Ga", 0.5005, 0.0705, 0.7386], ["O", 0.9347, 0.2263, 0.609], ["O", 0.1591, 0.4639, 0.5339], ["O", 0.4032, 0.4842, 0.5104], ["O", 0.6421, 0.0817, 0.6133], ["O", 0.8885, 0.6262, 0.5011], ["Al", 0.0229, 0.3964, 0.3662], ["O", 0.6251, 0.0687, 0.7714], ["O", 0.9969, 0.503, 0.7517], ["H", 0.5149, 0.4982, 0.2407], ["H", 0.68, 0.0391, 0.1993], ["H", 0.2421, 0.8322, 0.2788], ["H", 0.6562, 0.1678, 0.2619], ["H", 0.5643, 0.876, 0.8568], ["H", 0.7245, 0.1617, 0.8965], ["H", 0.2176, 0.2685, 0.8802], ["H", 0.3001, 0.2067, 0.8764]]}, "definitions": "The barrier for holes is the channel's valence edge less the insulator's, and that for electrons is the insulator's conduction edge less the channel's. By our own rule, the glass's valence edge passes over one filled level for every 20 anions, which in oxides usually puts it 0.2 to 0.7 eV under the highest, and with nitrogen can put it further. Its conduction edge passes over up to as many empty levels that are spread over fewer than ten atoms.", "run_times": ["r²SCAN and HSE06 on the channel in our DFT code, 2 runs (3 to 12 atoms): 17 to 235 s each on 16 vCPUs (AMD EPYC, Intel Xeon).", "melt, quench and vibrations of the glass with PET-MAD, 6 runs (125 atoms): 2,563 to 3,198 s each on 4 vCPUs (AMD EPYC).", "r²SCAN relaxation of the glass in our DFT code, 6 runs (125 atoms): 83 to 258 s each on 16 vCPUs (AMD EPYC).", "levels of the glass in our DFT code, once with HSE06 and twice with dielectric-dependent PBE0, 6 runs (125 atoms): 264 to 330 s each on 16 vCPUs (AMD EPYC).", "melt and quench of the film with PET-MAD, 16 runs (182 atoms): 2,465 to 5,825 s each on 4 vCPUs (AMD EPYC).", "relaxation of the sheet on the film with PET-MAD and D3, 16 runs (218 atoms): 410 to 1,453 s each on 4 vCPUs (AMD EPYC).", "r²SCAN+rVV10 relaxation of the stack in our DFT code, 16 runs (218 atoms): 96 to 310 s each on 16 vCPUs (AMD EPYC, Intel Xeon)."]}